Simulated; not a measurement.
{"formula": "SrLa2Rh9", "space_group": "R-3m", "property": "orbital make-up of the electronic states", "method": {"name": "r²SCAN, with Löwdin's projections of the states", "program": "our DFT code", "known_error": "In our tests on 61 crystals, our DFT code and VASP agreed within 0.05 eV on a centre and 1 point on a share nine times in ten, but another choice of orbitals often changes a share by 10 to 60% of itself, and typically moves a centre by 0.1 eV, or by 0.3 for an early metal's d and 0.7 for a metal's p."}, "notes": ["Our DFT code projects the states on free atoms' orbitals, made orthogonal by Löwdin's method, and our own script averages over energy, so counts and shares are approximate.", "A shell's centre is the mean energy of the middle 80% of its filled states, over all its element's atoms, and its marks are the means around their 10% and 90% points. Its count includes its share of the bonds, so a formally empty shell has one too.", "Energies are from the Fermi level, and states are counted down to −12 eV, or −17 for La 5d. A shell may have gaps between its marks, so its centre is a mean and needn't be a level. Weight in a distant band can pull a mark far out, and the centre too.", "Densities of states are of both spins, and are converged to about 5%, except beside narrow peaks and in dips. Those at the Fermi level are averaged over about 0.1 eV, so beside a steep edge they take in its tail.", "The rest of the states lies in shells that aren't named, such as most elements' outer s, or in no orbital, as between the atoms. Most metals' empty p shells aren't projected on, so their neighbours' counts and shares take in part of that weight.", "The empty d shell of Sr is projected on for the shares, and not for the counts.", "The d shells of Sr and La are wide enough to take in part of the neighbours' states, so their weight in the filled states and at the Fermi level can be too high.", "The f shell of La is empty in the free atom, so its count is mixed in from other states, and its weight in the filled states and at the Fermi level depends much on the projection."], "values": {"filled_shells": {"La 5d": {"electrons_per_atom": 2.2, "centre_eV": -2.38, "lower_mark_eV": -4.3, "upper_mark_eV": -0.7}, "La 4f": {"electrons_per_atom": 0.2, "centre_eV": -1.63, "lower_mark_eV": -3.6, "upper_mark_eV": -0.4}, "Rh 4d": {"electrons_per_atom": 8.3, "centre_eV": -2.37, "lower_mark_eV": -4.3, "upper_mark_eV": -0.6}}, "states_at_the_fermi_level_per_eV_per_atom": 1.0, "mean_states_per_eV_per_atom_in_ranges_from_the_fermi_level": {"−1.5 to 0 eV": 1.55, "−0.3 to 0 eV": 1.06, "0 to 0.3 eV": 0.87, "0 to 1.5 eV": 0.66}, "shares_at_the_fermi_level_percent": {"Rh 4d": 85, "La 5d": 4, "Sr 4d": 2, "La 4f": 1, "the rest": 8}, "states_at_the_fermi_level_per_eV_per_atom_of_its_element": {"Sr 4d": 0.27, "La 5d": 0.23, "La 4f": 0.045, "Rh 4d": 1.13}}, "structure": {"cell": {"a": 5.34, "c": 26.401}, "sites": [["Sr", "3a", 0, 0, 0], ["La", "6c", 0, 0, 0.1373], ["Rh", "3b", 0, 0, 0.5], ["Rh", "6c", 0, 0, 0.3319], ["Rh", "18h", 0.1652, 0.8348, 0.4141]], "relaxed_in": "r²SCAN", "starting_structure": "a calculated one from the Alexandria database"}, "ground_state": {"method": "r²SCAN", "program": "our DFT code", "energy_above_hull_meV_per_atom": 11, "magnetic_order": "none"}, "notes_on_the_results": {"notes": ["Within 1.5 eV of the Fermi level the density of states, per eV and atom and averaged over about 0.1 eV, is highest (1.85) at −0.85 eV. Within 1.5 eV of the Fermi level it is lowest (0.45) at +1.30 eV."]}, "run_times": {"this_property": ["Our DFT code, r²SCAN single point with density of states, 2 runs (12 atoms, 8×8×8 k-mesh, 15×15×15 k-mesh for the density of states): 52 to 59 s each on 16 vCPUs (AMD EPYC).", "Of these, the runs added for the analysis of the shells (methods run: r²SCAN) used 14 vCPU-minutes.", "Of these, the runs added for the analysis of the Fermi level (methods run: r²SCAN) used 16 vCPU-minutes.", "A calculation may also rest on runs that weren't added for it."]}}